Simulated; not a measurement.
{"material": "amorphous Si₇₃H₁₆B₁₁ at 2.262 g/cm³", "nominal_atomic_percent": {"B": 11.0, "H": 16.0, "Si": 73.0}, "how_its_cells_were_made": "Learned potentials (NEPs) cooled 6 melts of about 111 atoms (starting temperature 2200 to 2500 K) at 5.4 to 88 K/ps, at the stated density. Of several coolings of each, the amorphous one of lowest energy was annealed by the learned potential PET-MAD. The amorphous ones were 6 from NEP89. VASP, in r²SCAN+rVV10 without spin, then relaxed each glass's atoms at 0 K. Springs hindered gas molecules from forming while it was hot. The density is an input. So fast a quench leaves far more dangling bonds than a real film has, and the composition may really crystallise or unmix.", "cell": "Number 6 of 6. One cell's values scatter about the glass's.", "atoms_in_the_cell": {"B": 12, "H": 18, "Si": 81}, "structure": {"method": "A learned potential's quench, last relaxed in r²SCAN+rVV10 by our DFT code.", "cubic_cell_side_angstrom": 12.116, "positions_angstrom": {"B": [[5.51, 8.82, 5.38], [8.46, 5.28, 3.66], [9.48, 1.39, 2.91], [4.46, 9.12, 6.73], [6.19, 7.23, 5.54], [2.8, 11.63, 1.57], [3.83, 8.78, 5.11], [4.89, 7.56, 4.34], [5.58, 8.59, 0.65], [8.07, 4.11, 4.97], [10.81, 10.49, 4.18], [6.02, 8.25, 6.9]], "H": [[7.87, 11.99, 0.92], [5.88, 0.45, 12.09], [6.96, 10.74, 2.78], [6.72, 1.0, 7.96], [6.12, 9.74, 4.91], [6.56, 7.87, 0.4], [8.64, 9.36, 5.95], [3.97, 12.1, 1.64], [5.75, 4.99, 3.52], [4.88, 10.53, 3.25], [6.93, 8.67, 7.57], [9.53, 2.55, 3.24], [7.28, 4.7, 5.78], [5.26, 4.57, 6.03], [1.96, 0.15, 2.15], [6.32, 5.2, 7.38], [5.79, 9.77, 0.82], [6.51, 11.65, 4.36]], "Si": [[0.8, 9.65, 7.12], [2.16, 9.09, 4.03], [4.91, 10.4, 9.91], [9.63, 6.75, 7.07], [9.02, 9.45, 1.07], [11.13, 8.3, 8.06], [3.23, 6.16, 7.12], [0.61, 10.55, 4.93], [9.82, 4.08, 0.0], [2.36, 4.1, 7.65], [9.33, 7.12, 0.64], [9.97, 7.09, 4.0], [10.88, 10.49, 2.19], [4.01, 2.44, 7.75], [3.56, 3.86, 3.94], [1.65, 11.22, 10.34], [2.64, 4.55, 11.19], [11.47, 6.25, 5.58], [12.03, 6.74, 9.64], [9.39, 3.21, 6.25], [2.85, 9.15, 10.1], [9.17, 11.55, 8.17], [0.3, 9.36, 0.78], [3.24, 0.33, 7.09], [9.67, 5.17, 2.08], [1.81, 2.29, 4.1], [11.45, 3.05, 9.3], [11.65, 10.69, 11.01], [6.99, 11.76, 7.36], [5.93, 7.8, 2.58], [10.12, 9.81, 9.45], [7.61, 9.41, 2.9], [9.27, 9.28, 4.6], [4.38, 3.14, 1.85], [7.77, 2.93, 0.06], [2.44, 9.68, 1.72], [4.86, 10.83, 7.62], [10.9, 0.72, 1.71], [12.08, 1.47, 7.64], [11.2, 7.54, 1.94], [1.02, 4.67, 9.43], [10.43, 0.42, 11.57], [3.66, 8.2, 0.37], [6.73, 5.65, 2.58], [7.68, 2.28, 9.92], [4.93, 0.46, 10.94], [8.61, 5.83, 9.1], [6.33, 6.49, 9.72], [7.87, 1.17, 1.68], [1.29, 11.74, 8.15], [3.45, 6.15, 4.79], [2.44, 0.14, 4.83], [8.32, 9.93, 10.98], [5.78, 1.52, 2.78], [11.68, 4.15, 2.86], [2.81, 0.43, 11.87], [8.52, 0.14, 10.29], [5.02, 4.66, 10.74], [6.03, 4.35, 0.72], [2.78, 8.42, 7.69], [2.33, 6.3, 0.58], [0.83, 6.06, 2.37], [1.17, 7.8, 11.3], [7.94, 6.27, 5.33], [10.1, 0.96, 6.58], [1.01, 2.95, 6.17], [1.32, 6.98, 4.42], [4.23, 11.86, 3.3], [6.84, 2.45, 4.67], [2.49, 2.63, 0.48], [5.39, 2.5, 9.68], [0.56, 2.33, 1.85], [7.51, 0.26, 5.19], [4.93, 3.15, 5.73], [11.36, 4.01, 5.22], [10.09, 6.08, 10.85], [9.19, 3.61, 8.59], [5.45, 6.4, 7.58], [9.75, 0.09, 4.45], [11.39, 2.49, 11.55], [6.33, 8.68, 10.77]]}}, "density": {"method": "It's an input.", "g_per_cm3": 2.26}, "pressure": {"method": "The static pressure at that density, in r²SCAN+rVV10 by our DFT code.", "known_error": "It was within 1.5 GPa of VASP's in 19 films. It depends on the quench, and isn't a prediction of a deposited film's stress.", "gpa": 1.1}, "thermal_conductivity": {"method": "Calculated by the harmonic theory of Allen and Feldman, in r²SCAN+rVV10 without spin, by our plane-wave PAW DFT code. That relaxed the cell's atoms again at its volume, to 0.003 eV/Å, and found its force constants by perturbation theory, at 500 eV and the k-point (¼, ¼, ¼). They were interpolated to 4×4×4 wavevectors. The long-ranged forces of the Born charges are left out in this cell, where the filled and empty levels at that k-point, which may be a defect's, lie within 0.5 eV, and the levels there are smeared by 0.05 eV. A mode's diffusivity sums its couplings to the others by the heat flux, and we gave that sum's delta function a Gaussian's standard deviation of 1.2 meV, which is four spacings of the lower half of the modes. The modes have Bose–Einstein statistics, and the structure is frozen at every temperature. Anharmonicity, the long free paths of sound waves, any electrons' heat and a film's interfaces are left out.", "known_error": "It failed its check, and can read far too low. For 17 films of silicon nitride, silicon and carbon at room temperature, it gave a median 0.7 of the measured value, and 0.4 to 1.0 for eight in ten. It told them apart no better than one constant does. Hydrogenated silicon came out at a third of the measured value, and a bulk diamond-like carbon at under a tenth. Three carbon films read 0.8 to 1.5 at room temperature, and 0.4 to 0.9 at 100 K.", "cautions": ["Some of these results are doubtful; see the notes after them."], "at_300_k_w_per_m_k": 0.707, "along_x_y_and_z_at_300_k_w_per_m_k": [0.702, 0.699, 0.721], "by_temperature_w_per_m_k": {"100 K": 0.428, "150 K": 0.559, "200 K": 0.634, "250 K": 0.679, "300 K": 0.707, "400 K": 0.739, "500 K": 0.755, "600 K": 0.764}, "notes_on_the_results": {"cautions": ["In this cell, halving or doubling the Gaussian changes the value at 100 K by 15%."]}}, "run_times": ["r²SCAN+rVV10 relaxation, perturbation theory and Allen–Feldman sums in our DFT code (111 atoms): 2,094 s on 16 vCPUs (AMD EPYC)."]}